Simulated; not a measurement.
{"formula": "BiGa2OF7", "space_group": "Imm2", "property": "orbital make-up of the electronic states", "method": {"name": "r²SCAN, with Löwdin's projections of the states", "program": "our DFT code", "known_error": "In our tests on 61 crystals, our DFT code and VASP agreed within 0.05 eV on a centre and 1 point on a share nine times in ten, but another choice of orbitals often changes a share by 10 to 60% of itself, and typically moves a centre by 0.1 eV, or by 0.3 for an early metal's d and 0.7 for a metal's p."}, "notes": ["Our DFT code projects the states on free atoms' orbitals, made orthogonal by Löwdin's method, and our own script averages over energy, so counts and shares are approximate.", "A shell's centre is the mean energy of the middle 80% of its filled states, over all its element's atoms, and its marks are the means around their 10% and 90% points. Its count includes its share of the bonds, so a formally empty shell has one too.", "What a shell has below the lowest energy that is counted, as in the 2s bands of N, O and F, is left out, so its count can be short.", "Energies are from the valence-band top, and states are counted down to −12 eV, or −17 for Bi 6s and Ga 4s. A shell may have gaps between its marks, so its centre is a mean and needn't be a level. Weight in a distant band can pull a mark far out, and the centre too.", "The shares of the highest filled and the lowest empty state are means over any states that are degenerate with them. Those within 0.3 eV can differ, since a flatter band nearby can outweigh that state.", "The rest of the states lies in shells that aren't named, such as most elements' outer s, or in no orbital, as between the atoms.", "These states are calculated without spin–orbit coupling, which would split Bi 6p.", "The remaining notes are on the crystal's structure and ground state.", "With spin–orbit coupling a gap in r²SCAN is usually too narrow, so it needn't be nearer the real one than the gap without."], "values": {"filled_shells": {"Bi 6s": {"electrons_per_atom": 1.8, "centre_eV": -6.99, "lower_mark_eV": -9.0, "upper_mark_eV": -0.2}, "Bi 6p": {"electrons_per_atom": 1.0, "centre_eV": -3.72, "lower_mark_eV": -5.5, "upper_mark_eV": -1.1}, "Ga 4s": {"electrons_per_atom": 0.4, "centre_eV": -6.04, "lower_mark_eV": -6.9, "upper_mark_eV": -3.9}, "Ga 4p": {"electrons_per_atom": 0.6, "centre_eV": -4.07, "lower_mark_eV": -4.9, "upper_mark_eV": -2.0}, "O 2p": {"electrons_per_atom": 5.0, "centre_eV": -1.68, "lower_mark_eV": -5.1, "upper_mark_eV": -0.3}, "F 2p": {"electrons_per_atom": 5.6, "centre_eV": -2.93, "lower_mark_eV": -5.2, "upper_mark_eV": -1.7}}, "shares_within_0.3_eV_of_the_valence_band_top_percent": {"F 2p": 38, "O 2p": 38, "Bi 6s": 17, "Bi 6p": 4, "Ga 4p": 1, "the rest": 2}, "shares_within_0.3_eV_of_the_conduction_band_bottom_percent": {"Bi 6p": 59, "Ga 4s": 17, "F 2p": 8, "Ga 4p": 2, "O 2p": 1, "the rest": 12}, "shares_of_the_highest_filled_state_percent": {"F 2p": 46, "O 2p": 25, "Bi 6s": 22, "Bi 6p": 4, "Ga 4p": 1, "Ga 4s": 1, "the rest": 2}, "shares_of_the_lowest_empty_state_percent": {"Bi 6p": 45, "Ga 4s": 28, "F 2p": 8, "O 2p": 1, "the rest": 17}}, "structure": {"cell": {"a": 5.9, "b": 7.218, "c": 7.317}, "sites": [["Bi", "2a", 0, 0, 0], ["Ga", "4c", 0.2466, 0, 0.4572], ["O", "2a", 0, 0, 0.2912], ["F", "2a", 0, 0, 0.6398], ["F", "2b", 0, 0.5, 0.1263], ["F", "2b", 0, 0.5, 0.7893], ["F", "8e", 0.2498, 0.2396, 0.9799]], "relaxed_in": "r²SCAN", "starting_structure": "a calculated one, made by putting other elements into a structure from the Materials Project or the Crystallography Open Database and relaxing it with the learned potential PET-OMat"}, "ground_state": {"method": "r²SCAN", "program": "our DFT code", "energy_above_hull_meV_per_atom": 66, "magnetic_order": "none"}, "notes_on_the_results": {"notes": ["The remaining notes are on the crystal's structure and ground state.", "Without spin–orbit coupling, a wide gap in r²SCAN of an oxide of Bi is typically within about 10% of the measured edge of absorption."]}, "run_times": {"this_property": ["Our DFT code, r²SCAN single point with density of states (11 atoms, 6×6×6 k-mesh, 12×12×12 k-mesh for the density of states): 25 s on 16 vCPUs (AMD EPYC)."]}}